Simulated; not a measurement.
{"material": "amorphous SrTiO₃ on monolayer WS₂", "family": "amorphous insulators on monolayer channels", "design": {"channel": "WS2", "host": "Ti", "guest": "Sr", "share": 0.5, "nitrogen": 0}, "what": "one periodic stack of amorphous SrTiO₃ and monolayer WS₂, with two interfaces", "formula": "Sr23Ti23W12H8O73S24", "method": "A stack is periodic, with one perfect trigonal prismatic sheet of 12 formula units between the two faces of a film of the insulator. The film was melted and quenched alone by the learned potential PET-MAD, with every mass set to 25 u, and four hydrogens on each face, which extra anions balance (two H₂O in an oxide). Restraints kept it within 21 Å, the anions apart, and each hydrogen on an anion near its face. That potential, with D3's dispersion, laid the sheet on the film and set the stack's height. Then r²SCAN+rVV10 relaxed its atoms for up to about eight steps at Γ, and r²SCAN at one other k-point lined up the sheet and the film's middle by the potentials at their atoms. The insulator's edges are medians over 6 cells of the glass alone, which PET-MAD quenched and r²SCAN relaxed. They are from PBE0 with 1/ε∞ of exact exchange, in one snapshot of PET-MAD's zero-point and 300 K vibrations. The sheet is cut from the 2H crystal, as r²SCAN+rVV10 relaxes that. Its edges are the free sheet's in HSE06, each moved as spin–orbit coupling moves r²SCAN's. The code is our DFT code, but for the crystal, the spin–orbit shifts and the glass's ε∞, which are VASP's.", "check_against_measurements": {"summary": "This method failed its check, against 20 barriers for holes by photoemission on MoS₂ and WS₂ of one or more layers. A change of insulator was 1.31 eV off (root mean square), where 0.5 was allowed and predicting no change gives 1.28. The values were 1.0 eV off, and the worst, one each of TiO₂ and ZnO, 2.5 eV. Three changes of channel on silica were 0.95 eV off, against 0.57. Six conduction edges by internal photoemission were from 0.4 eV too low to 1.4 eV too high. These figures are from before hydrogen was tethered to the anions in the melt. The channel's gap, which the barrier for electrons subtracts, is unchecked, as are the density, the permittivity and the bonds.", "properties": {}}, "caveats": ["The barriers rest on the dipoles of the film's faces, which the potential and the assumed amount of hydrogen set, and the standard errors leave that out. The potential feels no long-range field, and nothing keeps a film unpolarised. So a stack's barriers are for the film's middle, between faces whose own can differ by 2 eV. An insulator that is grown on a sheet may meet it quite differently, and its screening of the sheet's gap isn't included.", "A stack has a gap if r²SCAN gives it over 0.3 eV at its one k-point. The others are averaged in, and the mean is unsound if they are the majority.", "By our own rule, a cell is partly crystallised if its cations' strongest Bragg peak is over half a perfect crystal's. Glassy ones have 0.15 to 0.4 of it, and some lie between.", "The hybrid's gaps of these glasses can miss those of real films by about 2 eV either way. Silica's is 9.9 eV against a measured 8.9 (Afanas'ev and Stesmans, 2000).", "The quick quench leaves defects in some films, such as molecules of water, or silicon with under four anions."], "this_stack": {"electron_barrier_ev": 1.953, "hole_barrier_ev": 1.703, "r2scan_gap_at_one_k_point_ev": 2.385}, "mean_of_all_stacks": {"electron_barrier_ev": 2.744, "hole_barrier_ev": 0.913, "percent_with_a_gap": 100.0}, "partly_crystallised": false, "strongest_bragg_peak_of_the_cations": 0.334, "closest_pair_across_without_hydrogen": {"atoms": "S–O", "angstrom": 2.88}, "hydrogens_on_no_anion": 0, "oxygens_with_two_or_more_hydrogens": 0, "quench_ps": 15.6, "structure_from_learned_potential": {"lattice_angstrom": [[10.97, 0.0, 0.0], [-5.485, 9.5, 0.0], [0.0, 0.0, 26.827]], "sites_fractional": [["W", 0.1208, 0.6191, 0.0506], ["S", 0.7893, 0.2875, 0.9937], ["S", 0.7893, 0.2881, 0.1101], ["W", 0.2878, 0.9528, 0.0507], ["S", 0.9542, 0.6197, 0.9929], ["S", 0.9562, 0.6222, 0.109], ["W", 0.1227, 0.1208, 0.0512], ["S", 0.7897, 0.7885, 0.9925], ["S", 0.7891, 0.7875, 0.1092], ["W", 0.289, 0.4537, 0.0509], ["S", 0.9564, 0.1217, 0.9932], ["S", 0.9565, 0.1212, 0.1099], ["W", 0.4558, 0.7875, 0.051], ["S", 0.122, 0.4534, 0.9927], ["S", 0.124, 0.4556, 0.1095], ["W", 0.4556, 0.2874, 0.0512], ["S", 0.1226, 0.9543, 0.9924], ["S", 0.1232, 0.954, 0.1092], ["W", 0.6236, 0.6214, 0.0506], ["S", 0.2896, 0.2873, 0.9929], ["S", 0.29, 0.2881, 0.1094], ["W", 0.7905, 0.9546, 0.0514], ["S", 0.4557, 0.6212, 0.9926], ["S", 0.4568, 0.6212, 0.108], ["W", 0.6228, 0.1209, 0.0519], ["S", 0.2874, 0.7857, 0.9931], ["S", 0.2869, 0.7854, 0.1082], ["W", 0.7889, 0.4542, 0.0516], ["S", 0.4567, 0.1206, 0.9931], ["S", 0.4531, 0.1186, 0.1086], ["W", 0.9557, 0.788, 0.0509], ["S", 0.6229, 0.4535, 0.9929], ["S", 0.6218, 0.4542, 0.1093], ["W", 0.9565, 0.2876, 0.0517], ["S", 0.6241, 0.9557, 0.9938], ["S", 0.6225, 0.9538, 0.1093], ["O", 0.5447, 0.6889, 0.7642], ["O", 0.1081, 0.1767, 0.6087], ["O", 0.2349, 0.9149, 0.7261], ["Sr", 0.1303, 0.0597, 0.4292], ["O", 0.4066, 0.208, 0.5988], ["O", 0.4343, 0.8527, 0.7404], ["O", 0.3302, 0.5403, 0.3353], ["O", 0.7323, 0.5188, 0.7751], ["Ti", 0.1728, 0.1087, 0.2825], ["Ti", 0.7388, 0.7673, 0.6448], ["O", 0.9998, 0.8858, 0.8421], ["Ti", 0.6832, 0.3471, 0.7621], ["O", 0.4889, 0.2111, 0.7786], ["O", 0.9701, 0.0338, 0.2776], ["O", 0.9688, 0.1965, 0.7083], ["Ti", 0.4923, 0.6999, 0.3446], ["O", 0.4491, 0.8142, 0.3793], ["Sr", 0.9018, 0.6075, 0.6958], ["O", 0.6089, 0.6354, 0.3653], ["O", 0.6374, 0.5802, 0.6648], ["Sr", 0.5904, 0.316, 0.5067], ["O", 0.2515, 0.3607, 0.5251], ["Ti", 0.349, 0.2484, 0.7619], ["O", 0.6967, 0.1497, 0.6406], ["O", 0.4302, 0.8124, 0.603], ["O", 0.5736, 0.2384, 0.2081], ["Sr", 0.4204, 0.3699, 0.3419], ["O", 0.1921, 0.5658, 0.58], ["Sr", 0.5374, 0.0414, 0.8234], ["O", 0.3545, 0.4001, 0.7927], ["O", 0.9661, 0.8086, 0.4837], ["O", 0.8539, 0.6208, 0.2713], ["O", 0.2112, 0.8478, 0.429], ["O", 0.2491, 0.2867, 0.2691], ["O", 0.2697, 0.7452, 0.2834], ["Sr", 0.3251, 0.9545, 0.3426], ["O", 0.6359, 0.3357, 0.6919], ["Sr", 0.9714, 0.102, 0.7959], ["O", 0.7173, 0.4182, 0.4305], ["O", 0.9549, 0.8344, 0.7486], ["Sr", 0.1812, 0.6092, 0.389], ["O", 0.8618, 0.3692, 0.7473], ["Sr", 0.0406, 0.3906, 0.5125], ["O", 0.8579, 0.9349, 0.3982], ["O", 0.7238, 0.2977, 0.8343], ["Sr", 0.1639, 0.4562, 0.2606], ["O", 0.8001, 0.2829, 0.5491], ["O", 0.2501, 0.5607, 0.7322], ["O", 0.0701, 0.8148, 0.3243], ["O", 0.4894, 0.0643, 0.5344], ["O", 0.387, 0.4258, 0.6152], ["O", 0.2199, 0.0904, 0.5301], ["O", 0.233, 0.1165, 0.3449], ["Sr", 0.7593, 0.7299, 0.8083], ["Ti", 0.2476, 0.7435, 0.6007], ["Ti", 0.1165, 0.8817, 0.7821], ["Ti", 0.6207, 0.8866, 0.7435], ["O", 0.0553, 0.2995, 0.8467], ["Ti", 0.5292, 0.3938, 0.6456], ["O", 0.2998, 0.6366, 0.8315], ["Ti", 0.8099, 0.0268, 0.4431], ["O", 0.364, 0.2641, 0.6953], ["Sr", 0.7835, 0.382, 0.2529], ["Ti", 0.2668, 0.7642, 0.868], ["Ti", 0.0978, 0.7542, 0.4804], ["Ti", 0.8268, 0.2261, 0.7007], ["O", 0.0865, 0.684, 0.7702], ["O", 0.4921, 0.1385, 0.4205], ["O", 0.5827, 0.8099, 0.2879], ["Sr", 0.7396, 0.6567, 0.4403], ["Sr", 0.9554, 0.9485, 0.5496], ["Sr", 0.1554, 0.4181, 0.6569], ["O", 0.0327, 0.5754, 0.4666], ["O", 0.2956, 0.318, 0.4196], ["O", 0.2755, 0.0445, 0.2477], ["Sr", 0.8337, 0.7956, 0.3142], ["O", 0.0407, 0.5704, 0.2198], ["Ti", 0.2682, 0.2566, 0.5757], ["Ti", 0.3256, 0.0252, 0.5625], ["O", 0.2672, 0.9017, 0.83], ["Ti", 0.2368, 0.7374, 0.728], ["O", 0.6657, 0.4155, 0.597], ["Ti", 0.7652, 0.3217, 0.6094], ["O", 0.7565, 0.1436, 0.4092], ["O", 0.4505, 0.8858, 0.8958], ["O", 0.6681, 0.908, 0.4841], ["O", 0.2638, 0.9363, 0.6222], ["O", 0.9606, 0.1205, 0.4839], ["O", 0.5074, 0.0088, 0.2781], ["Ti", 0.0334, 0.6654, 0.2848], ["Ti", 0.6667, 0.2559, 0.3976], ["Sr", 0.9926, 0.4718, 0.829], ["O", 0.6992, 0.8036, 0.5843], ["O", 0.2217, 0.8203, 0.5369], ["Sr", 0.4539, 0.9158, 0.4581], ["Ti", 0.4458, 0.07, 0.2244], ["Sr", 0.6592, 0.0035, 0.5679], ["O", 0.6718, 0.0952, 0.7381], ["O", 0.9166, 0.3959, 0.6505], ["Ti", 0.3557, 0.4462, 0.4668], ["O", 0.3161, 0.5854, 0.4627], ["O", 0.9181, 0.8132, 0.6372], ["Sr", 0.4499, 0.6255, 0.5579], ["Sr", 0.1089, 0.0194, 0.6778], ["Sr", 0.4638, 0.0657, 0.6843], ["O", 0.7174, 0.9358, 0.801], ["O", 0.015, 0.5164, 0.319], ["O", 0.5331, 0.5101, 0.4914], ["O", 0.6605, 0.2655, 0.3317], ["O", 0.3796, 0.6344, 0.2173], ["O", 0.1807, 0.0922, 0.7724], ["O", 0.426, 0.9088, 0.1931], ["Ti", 0.4272, 0.8099, 0.2487], ["Sr", 0.7275, 0.0683, 0.3173], ["O", 0.7209, 0.8865, 0.6896], ["O", 0.8964, 0.2243, 0.2505], ["Ti", 0.3647, 0.5704, 0.7818], ["O", 0.161, 0.6817, 0.6666], ["O", 0.1014, 0.6593, 0.8911], ["H", 0.9525, 0.1066, 0.2628], ["H", 0.8775, 0.1949, 0.2161], ["H", 0.4412, 0.6237, 0.1945], ["H", 0.0473, 0.6134, 0.1879], ["H", 0.4964, 0.8751, 0.9247], ["H", 0.0466, 0.8972, 0.8736], ["H", 0.1425, 0.3342, 0.8645], ["H", 0.6806, 0.3262, 0.8595]]}, "structure_after_r2scan": {"lattice_angstrom": [[10.97, 0.0, 0.0], [-5.485, 9.5, 0.0], [0.0, 0.0, 26.827]], "sites_fractional": [["W", 0.1062, 0.5758, 0.0495], ["S", 0.7728, 0.2424, 0.9915], ["S", 0.7744, 0.2436, 0.1088], ["W", 0.2732, 0.9089, 0.0497], ["S", 0.939, 0.5752, 0.9912], ["S", 0.9397, 0.5766, 0.108], ["W", 0.1073, 0.0765, 0.0497], ["S", 0.7743, 0.7439, 0.9909], ["S", 0.774, 0.7425, 0.1082], ["W", 0.2732, 0.4096, 0.0495], ["S", 0.9406, 0.0766, 0.9912], ["S", 0.9413, 0.077, 0.1085], ["W", 0.4398, 0.7428, 0.0506], ["S", 0.1063, 0.4095, 0.9909], ["S", 0.107, 0.4098, 0.1083], ["W", 0.4402, 0.244, 0.0497], ["S", 0.1073, 0.9097, 0.9909], ["S", 0.1068, 0.9092, 0.1082], ["W", 0.6076, 0.5766, 0.0492], ["S", 0.2734, 0.2433, 0.991], ["S", 0.2733, 0.2434, 0.1083], ["W", 0.775, 0.91, 0.0501], ["S", 0.4401, 0.5771, 0.9912], ["S", 0.441, 0.5753, 0.1078], ["W", 0.607, 0.0768, 0.0507], ["S", 0.2735, 0.7418, 0.9917], ["S", 0.272, 0.7416, 0.1086], ["W", 0.773, 0.4093, 0.05], ["S", 0.4409, 0.0771, 0.9917], ["S", 0.4383, 0.0771, 0.1078], ["W", 0.9403, 0.7429, 0.0493], ["S", 0.6073, 0.4096, 0.9909], ["S", 0.6067, 0.4106, 0.1083], ["W", 0.9402, 0.2431, 0.0497], ["S", 0.6082, 0.9102, 0.9929], ["S", 0.6081, 0.9093, 0.1089], ["O", 0.5417, 0.7004, 0.7643], ["O", 0.1035, 0.1878, 0.6072], ["O", 0.2313, 0.9264, 0.7264], ["Sr", 0.1464, 0.0797, 0.4287], ["O", 0.4051, 0.2194, 0.6], ["O", 0.4324, 0.8657, 0.7406], ["O", 0.342, 0.5524, 0.3386], ["O", 0.7305, 0.5339, 0.776], ["Ti", 0.193, 0.1252, 0.2812], ["Ti", 0.7418, 0.7818, 0.6439], ["O", 0.9972, 0.8961, 0.8423], ["Ti", 0.68, 0.3615, 0.7635], ["O", 0.4845, 0.2229, 0.7792], ["O", 0.9898, 0.0437, 0.2754], ["O", 0.9672, 0.2125, 0.7087], ["Ti", 0.5055, 0.7115, 0.3461], ["O", 0.4714, 0.8364, 0.3791], ["Sr", 0.8984, 0.619, 0.6963], ["O", 0.625, 0.65, 0.3663], ["O", 0.6381, 0.5933, 0.6613], ["Sr", 0.5835, 0.3218, 0.5049], ["O", 0.2632, 0.3789, 0.5251], ["Ti", 0.3437, 0.2582, 0.7622], ["O", 0.6956, 0.1663, 0.6407], ["O", 0.4313, 0.8244, 0.6037], ["O", 0.5975, 0.2382, 0.2037], ["Sr", 0.443, 0.383, 0.3427], ["O", 0.1941, 0.578, 0.5805], ["Sr", 0.5348, 0.0527, 0.8234], ["O", 0.3462, 0.4101, 0.7922], ["O", 0.9759, 0.8318, 0.4813], ["O", 0.8695, 0.6338, 0.2702], ["O", 0.2245, 0.8668, 0.4297], ["O", 0.2714, 0.3037, 0.2687], ["O", 0.2812, 0.755, 0.2849], ["Sr", 0.3464, 0.9756, 0.3423], ["O", 0.6312, 0.3514, 0.6935], ["Sr", 0.9677, 0.1146, 0.7958], ["O", 0.7164, 0.4303, 0.4311], ["O", 0.9497, 0.8463, 0.7485], ["Sr", 0.1907, 0.6309, 0.388], ["O", 0.858, 0.384, 0.7478], ["Sr", 0.0534, 0.412, 0.5105], ["O", 0.8615, 0.9639, 0.3927], ["O", 0.7194, 0.3099, 0.8349], ["Sr", 0.1739, 0.4621, 0.2644], ["O", 0.8113, 0.296, 0.5486], ["O", 0.2464, 0.5726, 0.7331], ["O", 0.0856, 0.8212, 0.3266], ["O", 0.4896, 0.0757, 0.5357], ["O", 0.3822, 0.4339, 0.6172], ["O", 0.222, 0.1041, 0.5302], ["O", 0.2462, 0.1304, 0.3444], ["Sr", 0.7552, 0.7423, 0.8107], ["Ti", 0.2483, 0.7558, 0.6014], ["Ti", 0.1102, 0.8915, 0.7821], ["Ti", 0.619, 0.8981, 0.7432], ["O", 0.0358, 0.3029, 0.85], ["Ti", 0.5279, 0.4019, 0.6454], ["O", 0.2931, 0.6462, 0.8325], ["Ti", 0.8277, 0.0606, 0.4401], ["O", 0.3586, 0.2708, 0.6957], ["Sr", 0.7896, 0.3894, 0.2573], ["Ti", 0.2614, 0.7748, 0.8683], ["Ti", 0.1059, 0.774, 0.4798], ["Ti", 0.8247, 0.2417, 0.7012], ["O", 0.0812, 0.6959, 0.7702], ["O", 0.5077, 0.1466, 0.4246], ["O", 0.5921, 0.8117, 0.2876], ["Sr", 0.75, 0.667, 0.4414], ["Sr", 0.9535, 0.9688, 0.5462], ["Sr", 0.1545, 0.43, 0.6577], ["O", 0.0378, 0.5952, 0.4652], ["O", 0.3292, 0.3313, 0.4231], ["O", 0.2975, 0.0587, 0.2487], ["Sr", 0.8503, 0.8072, 0.3143], ["O", 0.055, 0.5755, 0.221], ["Ti", 0.2674, 0.2678, 0.5761], ["Ti", 0.3254, 0.0371, 0.5634], ["O", 0.2644, 0.9112, 0.8296], ["Ti", 0.2341, 0.751, 0.7285], ["O", 0.6629, 0.4208, 0.5961], ["Ti", 0.7708, 0.3362, 0.6078], ["O", 0.7813, 0.1799, 0.4037], ["O", 0.4452, 0.8979, 0.8963], ["O", 0.6921, 0.9485, 0.4844], ["O", 0.2642, 0.948, 0.6232], ["O", 0.9851, 0.1504, 0.4777], ["O", 0.5264, 0.0161, 0.277], ["Ti", 0.0471, 0.6752, 0.2854], ["Ti", 0.6712, 0.2724, 0.3965], ["Sr", 0.9871, 0.4837, 0.8293], ["O", 0.7025, 0.8204, 0.5835], ["O", 0.2228, 0.833, 0.5377], ["Sr", 0.4608, 0.9215, 0.4603], ["Ti", 0.4633, 0.0753, 0.2234], ["Sr", 0.6589, 0.0173, 0.5698], ["O", 0.6698, 0.1072, 0.738], ["O", 0.9166, 0.412, 0.6516], ["Ti", 0.3694, 0.465, 0.4673], ["O", 0.3188, 0.5972, 0.461], ["O", 0.9203, 0.8266, 0.6361], ["Sr", 0.4525, 0.634, 0.5625], ["Sr", 0.1073, 0.0312, 0.6775], ["Sr", 0.4616, 0.0797, 0.6856], ["O", 0.7145, 0.9474, 0.801], ["O", 0.0211, 0.5237, 0.3201], ["O", 0.5447, 0.5355, 0.4939], ["O", 0.6335, 0.2846, 0.3323], ["O", 0.3862, 0.6368, 0.2183], ["O", 0.1755, 0.1024, 0.7726], ["O", 0.4297, 0.9084, 0.1931], ["Ti", 0.4368, 0.8149, 0.2495], ["Sr", 0.7403, 0.064, 0.3196], ["O", 0.7201, 0.8979, 0.6892], ["O", 0.9044, 0.2333, 0.2554], ["Ti", 0.3613, 0.5827, 0.7822], ["O", 0.161, 0.6938, 0.6668], ["O", 0.0951, 0.6721, 0.8919], ["H", 0.9683, 0.1156, 0.2628], ["H", 0.8801, 0.2047, 0.2211], ["H", 0.4565, 0.6187, 0.2047], ["H", 0.0823, 0.6256, 0.19], ["H", 0.4972, 0.8831, 0.9222], ["H", 0.0445, 0.9045, 0.8736], ["H", 0.1182, 0.3328, 0.8703], ["H", 0.6758, 0.3388, 0.8599]]}, "definitions": "The barrier for holes is the channel's valence edge less the insulator's, and that for electrons is the insulator's conduction edge less the channel's. By our own rule, the glass's valence edge passes over one filled level for every 20 anions, which in oxides usually puts it 0.2 to 0.7 eV under the highest, and with nitrogen can put it further. Its conduction edge passes over up to as many empty levels that are spread over fewer than ten atoms.", "run_times": ["r²SCAN and HSE06 on the channel in our DFT code, 2 runs (3 to 12 atoms): 22 to 28 s each on 16 vCPUs (AMD EPYC, Intel Xeon).", "melt, quench and vibrations of the glass with PET-MAD, 6 runs (105 atoms): 3,037 to 3,179 s each on 4 vCPUs (AMD EPYC).", "r²SCAN relaxation of the glass in our DFT code, 6 runs (105 atoms): 158 to 1,038 s each on 16 vCPUs (AMD EPYC, Intel Xeon).", "levels of the glass in our DFT code, once with HSE06 and twice with dielectric-dependent PBE0, 6 runs (105 atoms): 430 to 1,844 s each on 16 vCPUs (AMD EPYC, Intel Xeon).", "melt and quench of the film with PET-MAD, 16 runs (127 atoms): 1,414 to 2,764 s each on 4 vCPUs (AMD EPYC, Intel Xeon).", "relaxation of the sheet on the film with PET-MAD and D3, 16 runs (163 atoms): 468 to 763 s each on 4 vCPUs (AMD EPYC).", "r²SCAN+rVV10 relaxation of the stack in our DFT code, 16 runs (163 atoms): 71 to 188 s each on 16 vCPUs (AMD EPYC, Intel Xeon)."]}